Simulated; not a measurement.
{"formula": "RbI", "space_group": "Fm-3m", "property": "the optical frequencies, with the atoms that move in each", "method": {"name": "lattice dynamics at Γ, starting from the crystal as relaxed in PBEsol", "program": "our DFT code", "run_in": "PBEsol", "as_run": ["Our DFT code calculated the vibrations at Γ by perturbation theory in PBEsol, for the relaxed crystal."], "in_general": "The harmonic frequencies at the zone centre of the primitive cell are calculated in the ground state's own method and magnetic order, for a metal or an insulator. They leave out the longitudinal shift, anharmonicity and the rest of the zone, so they can't show that a crystal is stable. Against 15 or more crystals' measurements, r²SCAN's and HSE06's highest frequency was typically 2 or 3% off, more if soft. Our DFT code gives the force constants, or VASP the forces on displaced atoms, from which our own scripts take them. The scripts impose the crystal's symmetry and the acoustic sum rule, and find the modes."}, "notes": ["Our DFT code calculated the vibrations at Γ by perturbation theory in PBEsol, for the relaxed crystal."], "values": {"lowest_optical_vibration_at_Γ_in_cm⁻¹": 74, "highest_vibration_at_Γ_without_the_longitudinal_shift_in_cm⁻¹": 74}, "structure": {"cell": {"a": 7.293}, "sites": [["Rb", "4a", 0, 0, 0], ["I", "4b", 0.5, 0.5, 0.5]], "relaxed_in": "PBEsol", "starting_structure": "a measured one from the Crystallography Open Database"}, "notes_on_the_results": {"notes": ["Optical vibrations at Γ in cm⁻¹: 74 (×3). Its kinetic energy is 60% Rb and 40% I. In a polar crystal these are the transverse frequencies.", "Each element's frequency in cm⁻¹, if one of its atoms moved in every primitive cell, all in step, with the other atoms held, as a root mean square over sites and directions: Rb 57 and I 47. The root mean square of all the frequencies at Γ, with the three acoustic ones as zero, is 52 cm⁻¹."]}, "run_times": {"this_calculation": ["Our DFT code, PBEsol DFPT Γ-point phonons with their ground state (2 atoms, 5×5×5 k-mesh): 8 s on 4 vCPUs (Intel Xeon)."]}}